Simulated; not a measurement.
{"formula": "Li2Mg5H12", "space_group": "C2/m", "property": "relaxed structure and formation energy", "method": {"name": "r²SCAN", "program": "dft", "known_error": "On compounds other than oxides and halides in our tests, it missed measured formation enthalpies by 0.06 eV per atom and volumes by 1.6% on average. Its competing phases and elements may have used any of our builds. Put on one zero, their energies agreed within 0.13 meV per atom in nine of ten, but about one magnetic run in fifty ended in another state."}, "notes": ["A learned potential took the relaxation's first steps, and DFT finished it. No distortion of lower symmetry was looked for, except any that an order of spins or orbitals brings, so the crystal may be unstable against one.", "The hull is built from a list of measured and predicted phases of these elements, in the same method. Most of those were relaxed by a learned potential and then loosely by DFT, which in a few left the potential's cell as it was.", "The formation energy leaves out zero-point energy, which matters with so much hydrogen.", "A label such as Mg1 counts that element's sites, in the structure's order.", "The formation energy is relative to bcc Li, hcp Mg and H₂ molecules.", "Our list of phases has no other structure of this formula, so none was compared.", "The gap in r²SCAN is typically 20 to 30% too narrow, by our tests."], "structure": {"cell": {"a": 10.748, "b": 5.203, "c": 6.453, "beta": 106.36}, "sites": [["Li", "4g", 0, 0.2305, 0], ["Mg", "2c", 0, 0, 0.5], ["Mg", "4i", 0.3102, 0, 0.154], ["Mg", "4i", 0.3188, 0, 0.6547], ["H", "4i", 0.0272, 0, 0.798], ["H", "4i", 0.4915, 0, 0.1961], ["H", "8j", 0.1491, 0.2537, 0.5545], ["H", "8j", 0.1796, 0.2664, 0.1113]], "relaxed_in": "r²SCAN", "before_relaxation": {"source": "a calculated one from the Alexandria database", "space_group": "C2/m", "cell": {"a": 10.717, "b": 5.202, "c": 6.453, "beta": 106.4}, "sites": [["Li", "4g", 0, 0.2307, 0], ["Mg", "2c", 0, 0, 0.5], ["Mg", "4i", 0.31, 0, 0.1535], ["Mg", "4i", 0.317, 0, 0.6533], ["H", "4i", 0.0325, 0, 0.801], ["H", "4i", 0.4917, 0, 0.1966], ["H", "8j", 0.1485, 0.2533, 0.5532], ["H", "8j", 0.1795, 0.2655, 0.1123]]}}, "values": {"formation_energy_eV_per_atom": -0.241, "energy_above_hull_meV_per_atom": 68, "cohesive_energy_eV_per_atom": 2.33, "band_gap_eV": 2.46, "gap_is_direct": false, "least_direct_gap_eV": 2.82, "density_g_per_cm3": 1.41, "volume_Å3_per_atom": 9.11, "magnetic_order": "none", "dimensions_of_bonding": 3, "is_polar": false, "nearest_neighbours_Å": {"Li–H": 1.85, "Mg–H": 1.86}, "neighbours": {"Li": "6 H (2 at 1.85, 2 at 1.87 and 2 at 1.91 Å) [LiH₆ octahedron, angles 85 to 99°]", "Mg1": "6 H (2 at 1.86 and 4 at 2.03 Å) [MgH₆ octahedron, angles 81 to 99°]", "Mg2": "7 H at 1.89 to 2.22 Å", "Mg3": "7 H at 1.93 to 2.20 Å", "H1": "2 Li at 1.85 Å and 1 Mg at 1.86 Å", "H2": "2 Mg at 1.89 and 2.00 Å and 2 Li at 1.91 Å", "H3": "4 Mg at 1.96 to 2.22 Å", "H4": "1 Li at 1.87 Å and 3 Mg (1 at 1.93, 1 at 1.94 and 1 at 2.13 Å)"}, "shortest_distances_of_other_pairs_Å": {"Li–Li": 2.4, "Li–Mg": 2.87, "Mg–Mg": 3.21}, "lowest_mixture_of_other_formulas": [{"formula": "MgH2", "space_group": "P4_2/mnm", "share_of_atoms": 0.789, "formation_energy_eV_per_atom": -0.265, "structure_is_from": "the Materials Project"}, {"formula": "LiH", "space_group": "Fm-3m", "share_of_atoms": 0.21, "formation_energy_eV_per_atom": -0.468, "structure_is_from": "the Materials Project"}], "energy_above_that_mixture_meV_per_atom": 68}, "notes_on_the_results": {"notes": ["Through its 6 H, Li shares edges with 2 Li and 4 Mg, and corners with 4 Mg. Through its 6 H, Mg1 shares edges with 2 Mg, and corners with 4 Li and 8 Mg (Mg–H–Mg 119 to 126°). Through its 7 H, Mg2 shares edges with 2 Li and 6 Mg, and corners with 2 Li and 3 Mg. Through its 7 H, Mg3 shares edges with 2 Li and 7 Mg, and corners with 3 Mg.", "No moments survive from a start with parallel spins.", "The band gap is indirect, from a point near k = (0.02, 0.4, −0.2) to Γ. The least direct gap lies at Γ. Here k is in the reciprocal axes of the conventional cell."]}, "run_times": {"relaxation_and_ground_state": ["The learned potential PET-MAD, first guess at the structure, which DFT may not use (19 atoms): 11 s on 4 vCPUs (AMD EPYC).", "r²SCAN single point (19 atoms, 72 k-points, spin-polarised): 18 s on 4 vCPUs (Intel Xeon).", "r²SCAN single point (19 atoms, 245 k-points): 6 s on 16 vCPUs (Intel Xeon).", "r²SCAN relaxation (19 atoms, 72 k-points, 5 steps): 8 s on 16 vCPUs (Intel Xeon).", "r²SCAN single point with band energies (19 atoms, 72 k-points, bands at 107 k-points): 6 s on 16 vCPUs (Intel Xeon).", "r²SCAN single point with band energies (19 atoms, 72 k-points, bands at 20 k-points): 9 s on 4 vCPUs (Intel Xeon).", "Together these used 7.9 vCPU-minutes."]}}